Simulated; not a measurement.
{"formula": "La2CoNi3", "space_group": "R-3m", "property": "orbital make-up of the electronic states", "method": {"name": "r²SCAN, with Löwdin's projections of the states", "program": "our DFT code", "known_error": "In our tests on 61 crystals, our DFT code and VASP agreed within 0.05 eV on a centre and 1 point on a share nine times in ten, but another choice of orbitals often changes a share by 10 to 60% of itself, and typically moves a centre by 0.1 eV, or by 0.3 for an early metal's d and 0.7 for a metal's p."}, "notes": ["Our DFT code projects the states on free atoms' orbitals, made orthogonal by Löwdin's method, and our own script averages over energy, so counts and shares are approximate.", "A shell's centre is the mean energy of the middle 80% of its filled states, over all its element's atoms, and its marks are the means around their 10% and 90% points. Its count includes its share of the bonds, so a formally empty shell has one too.", "Energies are from the Fermi level, and states are counted down to −12 eV, or −17 for La 5d. A shell may have gaps between its marks, so its centre is a mean and needn't be a level. Weight in a distant band can pull a mark far out, and the centre too.", "Densities of states are of both spins, and are converged to about 5%, except beside narrow peaks and in dips. Those at the Fermi level are averaged over about 0.1 eV, so beside a steep edge they take in its tail.", "The rest of the states lies in shells that aren't named, such as most elements' outer s, or in no orbital, as between the atoms. Most metals' empty p shells aren't projected on, so their neighbours' counts and shares take in part of that weight.", "The d shell of La is wide enough to take in part of the neighbours' states, so its weight in the filled states and at the Fermi level can be too high.", "The f shell of La is empty in the free atom, so its count is mixed in from other states, and its weight in the filled states and at the Fermi level depends much on the projection.", "The remaining notes are on the crystal's structure and ground state.", "r²SCAN puts the magnetic metals Cr, Fe and Co too low in energy beside many of their compounds, so one that has been made can seem unstable, most of all where that element is among its competing phases.", "r²SCAN can give a metal moments that are too large, or that the real one lacks, and can choose the wrong order."], "caution": "The crystal's structure or ground state is in some doubt; see the notes after the results.", "structure": {"cell": {"a": 5.16, "c": 12.732}, "sites": [["La", "6c", 0, 0, 0.3756], ["Ni", "9d", 0.5, 0, 0.5], ["Co", "3a", 0, 0, 0]], "relaxed_in": "r²SCAN", "starting_structure": "a guess, made by putting other elements into a known structure and scaling its cell"}, "values": {"filled_shells": {"La 5d": {"electrons_per_atom": 2.6, "centre_eV": -2.71, "lower_mark_eV": -5.1, "upper_mark_eV": -0.6}, "La 4f": {"electrons_per_atom": 0.3, "centre_eV": -1.82, "lower_mark_eV": -3.4, "upper_mark_eV": -0.4}, "Ni 3d": {"electrons_per_atom": 8.8, "centre_eV": -1.97, "lower_mark_eV": -3.0, "upper_mark_eV": -0.9}, "Co 3d": {"electrons_per_atom": 7.8, "centre_eV": -1.85, "lower_mark_eV": -3.2, "upper_mark_eV": -0.6}}, "states_at_the_fermi_level_per_eV_per_atom": 0.68, "mean_states_per_eV_per_atom_in_ranges_from_the_fermi_level": {"−1.5 to 0 eV": 1.49, "−0.3 to 0 eV": 0.73, "0 to 0.3 eV": 0.73, "0 to 1.5 eV": 0.92}, "shares_at_the_fermi_level_percent": {"Ni 3d": 33, "La 5d": 23, "Co 3d": 20, "La 4f": 4, "the rest": 21}, "states_at_the_fermi_level_per_eV_per_atom_of_its_element": {"La 5d": 0.46, "La 4f": 0.078, "Ni 3d": 0.44, "Co 3d": 0.81}}, "ground_state": {"method": "r²SCAN", "program": "our DFT code", "energy_above_hull_meV_per_atom": 82, "magnetic_order": "antiferromagnetic"}, "notes_on_the_results": {"notes": ["Within 1.5 eV of the Fermi level the density of states, per eV and atom and averaged over about 0.1 eV, is highest (2.75) at −1.35 eV. Within 1.5 eV of the Fermi level it is lowest (0.44) at the upper end of that range.", "The remaining notes are on the crystal's structure and ground state.", "In its magnetic order, a distortion strains the crystal by up to 1.4% and shifts atoms by up to 0.01 Å, which is averaged out in the structure that is given."]}, "run_times": {"this_property": ["Our DFT code, r²SCAN single point with density of states (12 atoms, 324 k-points, 2,048-point k-mesh for the density of states, spin-polarised): 1.9 min on 16 vCPUs (AMD EPYC)."]}}